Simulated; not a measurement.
{"formula": "ZrCo8Zn3", "space_group": "P3m1", "property": "electric field gradients and quadrupole couplings", "method": {"name": "r²SCAN", "program": "dft", "known_error": "In our tests on 74 crystals, none a known magnet or with a U, 83 quadrupole couplings lay typically 10% from the measured ones, but small ones can be far off, and in four salts with nearly degenerate d orbitals Fe's Mössbauer splittings were mostly 1.6 to 3 times too large."}, "notes": ["The gradients are for atoms at rest. Vzz is the tensor's principal value of largest size. A coupling is the size of eQVzz/h, for the isotope's tabulated quadrupole moment Q (Stone, IAEA, INDC(NDS)-0833, 2021). A site's number counts its element's sites in the structure's order.", "The gradients are those of the magnetic state, whose order, uneven filling of the orbitals or slight distortion can give a site a gradient or an asymmetry that the structure's symmetry forbids. Where it makes a site's atoms differ, the largest is given. An NQR line leaves out the hyperfine field of that order, which would split it.", "The remaining notes are on the crystal's structure and ground state.", "r²SCAN puts the magnetic metals Cr, Fe and Co too low in energy beside many of their compounds, so one that has been made can seem unstable, most of all where that element is among its competing phases.", "r²SCAN can give a metal moments that are too large, or that the real one lacks, and can choose the wrong order."], "caution": "Some of these results are doubtful; see the notes after them.", "values": {"sites": {"Zr": {"Vzz_1e21_V_per_m2": -2.07, "asymmetry": 0.0, "isotope": "91Zr", "quadrupole_coupling_size_MHz": 8.81, "highest_NQR_line_MHz": 2.64}, "Co1": {"Vzz_1e21_V_per_m2": -3.07, "asymmetry": 0.0, "Vzz_axis": "along c", "isotope": "59Co", "quadrupole_coupling_size_MHz": 31.2, "highest_NQR_line_MHz": 6.68}, "Co2": {"Vzz_1e21_V_per_m2": -2.62, "asymmetry": 0.0, "Vzz_axis": "along c", "isotope": "59Co", "quadrupole_coupling_size_MHz": 26.7, "highest_NQR_line_MHz": 5.71}, "Co3": {"Vzz_1e21_V_per_m2": -5.12, "asymmetry": 0.88, "Vzz_axis": "at 30° to its shortest bond (to Co)", "isotope": "59Co", "quadrupole_coupling_size_MHz": 52.0, "highest_NQR_line_MHz": 10.2}, "Co4": {"Vzz_1e21_V_per_m2": -2.7, "asymmetry": 0.17, "Vzz_axis": "at 32° to its shortest bond (to Co)", "isotope": "59Co", "quadrupole_coupling_size_MHz": 27.4, "highest_NQR_line_MHz": 5.86}, "Zn1": {"Vzz_1e21_V_per_m2": -2.32, "asymmetry": 0.0, "isotope": "67Zn", "quadrupole_coupling_size_MHz": 6.85, "highest_NQR_line_MHz": 2.06}, "Zn2": {"Vzz_1e21_V_per_m2": 1.41, "asymmetry": 0.0, "isotope": "67Zn", "quadrupole_coupling_size_MHz": 4.17, "highest_NQR_line_MHz": 1.25}, "Zn3": {"Vzz_1e21_V_per_m2": -0.44, "asymmetry": 0.0, "isotope": "67Zn", "quadrupole_coupling_size_MHz": 1.29, "highest_NQR_line_MHz": 0.388}}}, "structure": {"cell": {"a": 4.747, "c": 7.734}, "sites": [["Zr", "1a", 0, 0, 0], ["Co", "1b", "1/3", "2/3", 0.0659], ["Co", "1b", "1/3", "2/3", 0.5702], ["Co", "3d", 0.1642, 0.8358, 0.3198], ["Co", "3d", 0.5046, 0.4954, 0.8104], ["Zn", "1a", 0, 0, 0.6189], ["Zn", "1c", "2/3", "1/3", 0.1417], ["Zn", "1c", "2/3", "1/3", 0.506]], "relaxed_in": "r²SCAN", "starting_structure": "a calculated one from the Alexandria database"}, "ground_state": {"method": "r²SCAN", "program": "dft", "energy_above_hull_meV_per_atom": 87, "magnetic_order": "ferromagnetic"}, "notes_on_the_results": {"notes": ["By Löwdin's projections, Co1's d orbitals hold 7.82 electrons, and dxy + dx²−y² − (dxz + dyz)/2 − dz² is +0.13, with z along the axis of Vzz; Co3's d orbitals hold 7.81 electrons, and dxy + dx²−y² − (dxz + dyz)/2 − dz² is +0.05, with z along the axis of Vzz; Co4's d orbitals hold 7.84 electrons, and dxy + dx²−y² − (dxz + dyz)/2 − dz² is +0.11, with z along the axis of Vzz. These counts move charge from anions to cations, so they compare only between sites with like neighbours, and to about 0.03 electron. A positive imbalance makes Vzz more positive, but uneven p orbitals, which aren't counted, often outweigh it.", "At Zr, Zn1, Zn2 and Zn3, a coarser mesh of k-points may change the gradient by up to a quarter, or by 0.04 × 10²¹ V/m² where it is small.", "Where the asymmetry is near 1, Vzz's sign and axis say little."]}, "run_times": {"this_property": ["r²SCAN single point with electric field gradients, 2 runs (12 atoms, spin-polarised): 45 s (756 k-points) and 3.0 min (1,728 k-points) on 16 vCPUs.", "r²SCAN single point (12 atoms, 864 k-points, spin-polarised): 3.4 min on 16 vCPUs (Intel Xeon).", "Together these used 1.9 vCPU-hours."]}}